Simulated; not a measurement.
{"material": "amorphous SiO₂/largely crystalline HfO₂ with an oxide layer of Sc", "family": "dipole layers between amorphous silica and largely crystalline hafnia", "design": {"dopant": "Sc", "codopant": null, "share": 50}, "added_cations_1e14_per_cm2": {"Sc": 7.26}, "method": "Learned potentials made this structure. NEP89 quenched the two films, and PET-MAD relaxed them, and then, with every mass set to 25 u, melted the middle of the stack at 5000 K, held it at 3200 K for 4.5 ps, cooled it to 1400 K in 9 ps and then to 100 K, and relaxed it. r²SCAN at 500 eV (PAW, Γ point, dipole correction) then relaxed it for up to 12 steps, towards 0.12 eV/Å. Atoms tagged 0 stayed where the potentials put them, and those tagged 2 moved as one body. The undoped stacks' and crystalline oxides' values were calculated beforehand in the DFT code, with the same PAW files. A threshold shift is the vacuum step of a blank, which is the same stack with a layer of HfO₂, less this stack's.", "check_against_measurements": "This method missed its check: for six elements, differences between mean shifts were 0.32 V off, where 0.25 was allowed and predicting no change gives 0.44. That supports a large change's direction, and not its size. The other quantities are unchecked. Measured with Sc alone, in other stacks: −0.05 V for a whole film of its oxide, with fixed charge taken out (Adachi et al., ECS Transactions 11(4), 157, 2007).", "limits": "There is no silicon channel, gate metal or fixed charge, and the layer was put at the interface by hand. The potentials have no explicit long-range electrostatics. PET-MAD's energies favour large dipoles more than r²SCAN's do, so it probably exaggerates differences between layers. The slab's free faces can set its gap. The melt's height is fixed by an assumed volume for each oxide, which the added thickness mostly repeats.", "note": "This is one small glass. Its step scatters from glass to glass by 0.6 to 1.2 V, depending on the layer, so only the mean of many is a prediction. A state's shares are as the DFT code divides it among the atoms, and another division would give other shares.", "zero_of_the_shifts": "The blank only adds HfO₂ to HfO₂, which should shift nothing, yet its vacuum step lies 0.26 ± 0.05 V from that of the stack with no layer, for an unknown cause. So the zero of these shifts is unsure by about that much, and those from the blank were mostly more negative than the measured ones. This layer's mean shift is negative from the blank and positive from the stack with no layer, so the calculation doesn't show which way it moves a threshold.", "threshold_shift_of_all_cells_V": {"mean": -0.062, "standard_error": 0.065, "cells": 127, "mean_from_the_stack_with_no_layer": 0.209}, "r2SCAN": {"vacuum_step_hafnia_less_silica_eV": -2.003, "slab_gap_eV": 3.715, "highest_filled_state_shares": {"Si": 0.02, "O": 0.95, "Hf": 0.01, "Sc": 0.02}, "lowest_empty_state_shares": {"Si": 0.0, "O": 0.39, "Hf": 0.6, "Sc": 0.0}, "threshold_shift_V": 0.584, "largest_force_left_eV_per_angstrom": 0.099, "dopants": {"Sc": {"effective_coordination_number": 5.18, "oxygen_bond_angstrom": 2.105, "share_of_its_oxygens_on_Si": 0.44, "share_of_its_oxygens_on_Hf": 0.65}}, "Si_O_Si_bridges": 42, "oxygens_on_one_Si": 12, "O_O_bonds": 0}, "structure_from_the_learned_potentials": {"cell_angstrom": [10.5, 10.5, 29.0], "elements": "Si O O Si Si Si Si O O Si Si O Si O O O O O O Si O O Si O O O O Si O Si O Si O O O O O O Si O O O Si O Si O Si Si O Si O Si Si O O Si O O O O O O O Si O Si O O O O O O O O O Hf Hf Hf O O O Hf O Hf O Hf O Hf Hf Hf O O O Hf O O Hf Hf O O Hf Hf O O O Hf O O Hf O O Hf O O O O O Hf Hf O O Hf O O Hf O O Hf Hf O O O O O O O O O O O Hf O O O Sc O O O O O Sc O Sc O Sc O O Sc Sc O Sc O O Sc", "tags": "00011000001101010111011001100101111101110100111110001101111001001010101012121222221222212211211211212121112211121121212211221222211121121121112211111111111111111111", "positions_angstrom": [[0.76, 0.581, 6.169], [4.452, 4.374, 8.335], [8.65, 3.185, 7.058], [3.828, 3.244, 12.479], [9.878, 4.307, 10.861], [4.683, 7.5, 6.868], [5.706, 1.906, 6.261], [0.191, 9.733, 6.875], [2.17, 0.05, 5.516], [8.631, 1.666, 6.469], [6.079, 6.768, 10.803], [4.656, 6.356, 10.204], [9.533, 9.768, 8.018], [3.267, 4.236, 13.739], [4.379, 6.017, 6.255], [10.005, 2.768, 11.446], [1.183, 1.844, 7.094], [1.479, 10.298, 11.513], [8.665, 4.969, 11.659], [8.538, 10.271, 13.344], [5.341, 3.475, 5.997], [5.498, 10.207, 9.832], [7.673, 5.331, 12.852], [3.704, 10.429, 7.771], [3.813, 7.754, 8.224], [4.183, 10.37, 12.214], [0.626, 5.2, 11.346], [9.352, 4.511, 7.662], [2.787, 3.875, 6.358], [4.081, 5.477, 14.665], [4.206, 8.718, 5.878], [9.89, 2.28, 13.0], [10.256, 9.908, 9.472], [5.324, 2.881, 12.848], [5.211, 1.485, 15.75], [7.037, 9.776, 13.443], [7.197, 1.58, 5.718], [5.863, 8.247, 11.561], [3.573, 3.414, 9.449], [6.367, 5.678, 11.94], [8.646, 0.603, 7.711], [3.605, 3.911, 11.003], [1.56, 3.396, 7.305], [2.054, 3.38, 8.851], [3.464, 7.308, 9.707], [7.643, 4.176, 13.99], [1.232, 6.712, 11.378], [2.606, 0.299, 12.589], [3.485, 8.691, 10.523], [7.62, 7.162, 8.017], [9.89, 1.242, 5.476], [4.726, 0.668, 8.801], [4.805, 9.414, 11.082], [2.824, 1.952, 12.726], [8.622, 8.436, 8.014], [0.084, 9.547, 11.027], [7.151, 6.887, 9.574], [3.958, 1.831, 9.651], [10.16, 3.59, 13.953], [9.582, 4.357, 9.258], [0.354, 4.46, 7.026], [0.154, 7.929, 11.16], [4.675, 0.869, 5.541], [4.265, 4.461, 6.71], [7.298, 3.048, 16.558], [3.661, 10.243, 6.146], [2.048, 6.641, 9.941], [8.454, 5.859, 7.433], [9.329, 10.046, 11.926], [5.608, 1.663, 7.878], [8.524, 1.46, 13.434], [6.298, 7.531, 7.13], [4.887, 5.133, 19.986], [6.524, 1.637, 23.522], [4.876, 8.967, 15.619], [5.086, 1.636, 21.996], [5.959, 1.66, 17.673], [10.341, 5.131, 21.992], [6.198, 10.385, 21.709], [8.968, 5.13, 23.46], [3.672, 6.891, 21.517], [10.336, 1.635, 21.993], [1.722, 9.191, 16.319], [5.083, 8.637, 22.002], [3.67, 10.389, 21.514], [7.671, 10.384, 23.094], [8.93, 3.376, 21.509], [4.06, 6.877, 19.332], [7.674, 6.884, 23.095], [7.674, 3.381, 23.092], [9.964, 10.274, 17.735], [1.807, 0.222, 18.754], [3.712, 8.641, 23.474], [0.874, 4.951, 18.038], [7.257, 8.114, 15.916], [8.924, 6.886, 21.51], [3.578, 10.235, 19.441], [8.607, 10.379, 19.192], [1.272, 8.636, 23.521], [7.682, 5.193, 18.958], [2.421, 6.886, 23.099], [8.6, 3.409, 19.482], [6.207, 3.384, 21.701], [9.934, 1.605, 19.772], [10.477, 6.929, 17.965], [3.692, 3.579, 19.35], [0.957, 3.383, 21.701], [6.529, 5.132, 23.522], [9.193, 3.668, 15.807], [2.159, 1.514, 15.978], [4.988, 8.701, 19.853], [2.423, 3.383, 23.095], [5.104, 3.533, 17.947], [2.683, 5.493, 18.753], [0.95, 6.885, 21.708], [4.592, 10.407, 17.716], [0.948, 10.387, 21.708], [8.937, 6.866, 19.37], [2.419, 10.387, 23.098], [8.964, 8.636, 23.465], [7.705, 8.35, 18.848], [6.083, 8.765, 17.361], [3.714, 1.636, 23.471], [3.679, 3.382, 21.513], [8.978, 7.256, 15.236], [6.199, 6.886, 21.711], [1.277, 5.133, 23.522], [10.335, 8.636, 21.994], [5.09, 5.133, 21.998], [10.183, 5.1, 19.872], [2.936, 6.103, 15.593], [10.066, 8.698, 19.87], [8.92, 10.386, 21.508], [5.385, 6.834, 17.793], [4.526, 1.636, 19.707], [6.524, 8.635, 23.524], [2.605, 8.32, 19.087], [7.177, 10.49, 17.673], [1.272, 1.639, 23.523], [7.394, 1.85, 19.259], [0.924, 8.858, 18.131], [5.265, 4.636, 15.445], [3.718, 5.134, 23.466], [8.964, 1.63, 23.467], [0.543, 0.138, 15.24], [10.128, 1.827, 16.027], [9.766, 3.511, 17.893], [9.435, 9.542, 14.53], [1.861, 3.144, 18.62], [2.063, 7.038, 12.696], [6.054, 8.205, 14.156], [8.455, 5.58, 16.262], [0.568, 1.694, 17.936], [0.349, 7.153, 14.987], [6.414, 5.019, 17.198], [2.43, 10.032, 14.035], [7.976, 6.775, 13.596], [6.141, 2.921, 14.619], [2.161, 7.66, 14.59], [0.606, 1.357, 13.563], [3.668, 0.104, 15.784], [0.757, 4.342, 16.136], [4.743, 6.706, 13.867], [1.555, 3.004, 14.786]]}, "structure_after_r2SCAN": {"cell_angstrom": [10.5, 10.5, 29.0], "elements": "Si O O Si Si Si Si O O Si Si O Si O O O O O O Si O O Si O O O O Si O Si O Si O O O O O O Si O O O Si O Si O Si Si O Si O Si Si O O Si O O O O O O O Si O Si O O O O O O O O O Hf Hf Hf O O O Hf O Hf O Hf O Hf Hf Hf O O O Hf O O Hf Hf O O Hf Hf O O O Hf O O Hf O O Hf O O O O O Hf Hf O O Hf O O Hf O O Hf Hf O O O O O O O O O O O Hf O O O Sc O O O O O Sc O Sc O Sc O O Sc Sc O Sc O O Sc", "tags": "00011000001101010111011001100101111101110100111110001101111001001010101012121222221222212211211211212121112211121121212211221222211121121121112211111111111111111111", "positions_angstrom": [[0.76, 0.581, 6.169], [4.452, 4.374, 8.335], [8.65, 3.185, 7.058], [3.824, 3.312, 12.412], [9.898, 4.361, 10.832], [4.683, 7.5, 6.868], [5.706, 1.906, 6.261], [0.191, 9.733, 6.875], [2.17, 0.05, 5.516], [8.631, 1.666, 6.469], [6.039, 6.784, 10.775], [4.599, 6.376, 10.226], [9.533, 9.768, 8.018], [3.268, 4.323, 13.651], [4.379, 6.017, 6.255], [9.974, 2.804, 11.342], [1.183, 1.844, 7.094], [1.477, 10.353, 11.431], [8.703, 5.098, 11.591], [8.486, 10.38, 13.234], [5.341, 3.475, 5.997], [5.526, 10.209, 9.807], [7.701, 5.446, 12.769], [3.704, 10.429, 7.771], [3.813, 7.754, 8.224], [4.176, 10.434, 12.155], [0.662, 5.229, 11.315], [9.352, 4.511, 7.662], [2.787, 3.875, 6.358], [4.061, 5.597, 14.538], [4.206, 8.718, 5.878], [9.872, 2.332, 12.886], [10.277, 9.918, 9.444], [5.33, 2.96, 12.734], [5.17, 1.687, 15.592], [6.984, 9.898, 13.282], [7.197, 1.58, 5.718], [5.849, 8.267, 11.537], [3.574, 3.414, 9.425], [6.354, 5.694, 11.908], [8.646, 0.603, 7.711], [3.573, 3.966, 10.953], [1.56, 3.396, 7.305], [2.054, 3.38, 8.851], [3.431, 7.344, 9.699], [7.71, 4.292, 13.906], [1.226, 6.756, 11.331], [2.596, 0.37, 12.494], [3.482, 8.734, 10.5], [7.62, 7.162, 8.017], [9.89, 1.242, 5.476], [4.726, 0.668, 8.801], [4.806, 9.446, 11.053], [2.822, 2.021, 12.683], [8.622, 8.436, 8.014], [0.081, 9.582, 10.995], [7.118, 6.891, 9.56], [3.961, 1.833, 9.66], [10.18, 3.679, 13.768], [9.582, 4.357, 9.258], [0.354, 4.46, 7.026], [0.13, 7.971, 11.192], [4.675, 0.869, 5.541], [4.265, 4.461, 6.71], [7.305, 3.206, 16.408], [3.661, 10.243, 6.146], [1.984, 6.728, 9.865], [8.454, 5.859, 7.433], [9.321, 10.129, 11.855], [5.608, 1.663, 7.878], [8.489, 1.56, 13.339], [6.298, 7.531, 7.13], [4.895, 5.359, 19.743], [6.526, 1.867, 23.268], [4.858, 9.133, 15.441], [5.088, 1.866, 21.742], [5.941, 1.864, 17.511], [10.344, 5.361, 21.738], [6.2, 10.614, 21.455], [8.971, 5.36, 23.206], [3.674, 7.121, 21.263], [10.338, 1.865, 21.739], [1.694, 9.28, 16.15], [5.086, 8.867, 21.748], [3.672, 10.619, 21.26], [7.673, 10.614, 22.84], [8.932, 3.605, 21.255], [4.059, 7.086, 19.091], [7.676, 7.113, 22.84], [7.677, 3.61, 22.838], [9.973, 10.461, 17.471], [1.792, 0.425, 18.548], [3.715, 8.871, 23.22], [0.888, 5.17, 17.771], [7.232, 8.266, 15.75], [8.926, 7.115, 21.256], [3.564, 10.444, 19.205], [8.617, 10.592, 18.933], [1.274, 8.866, 23.267], [7.683, 5.392, 18.758], [2.423, 7.115, 22.845], [8.61, 3.605, 19.235], [6.209, 3.614, 21.447], [9.95, 1.823, 19.529], [10.431, 7.148, 17.689], [3.691, 3.817, 19.106], [0.96, 3.613, 21.447], [6.532, 5.362, 23.268], [9.18, 3.841, 15.599], [2.106, 1.622, 15.865], [5.003, 8.92, 19.595], [2.425, 3.613, 22.841], [5.102, 3.755, 17.723], [2.668, 5.719, 18.551], [0.952, 7.115, 21.454], [4.585, 10.604, 17.502], [0.95, 10.616, 21.454], [8.923, 7.06, 19.121], [2.421, 10.616, 22.844], [8.967, 8.865, 23.211], [7.714, 8.57, 18.632], [6.074, 8.968, 17.171], [3.716, 1.866, 23.216], [3.682, 3.612, 21.259], [9.0, 7.45, 15.094], [6.201, 7.116, 21.457], [1.28, 5.363, 23.267], [10.337, 8.866, 21.74], [5.092, 5.363, 21.744], [10.203, 5.335, 19.62], [2.935, 6.2, 15.507], [10.061, 8.906, 19.637], [8.923, 10.616, 21.253], [5.394, 7.025, 17.573], [4.54, 1.857, 19.458], [6.527, 8.864, 23.27], [2.603, 8.536, 18.911], [7.174, 10.699, 17.448], [1.274, 1.869, 23.269], [7.403, 2.04, 19.066], [0.92, 9.05, 17.963], [5.313, 4.798, 15.244], [3.72, 5.364, 23.212], [8.966, 1.86, 23.213], [0.493, 0.238, 15.14], [10.117, 2.006, 15.834], [9.785, 3.725, 17.667], [9.36, 9.661, 14.444], [1.874, 3.377, 18.361], [2.134, 7.08, 12.591], [6.029, 8.306, 14.003], [8.455, 5.751, 16.098], [0.606, 1.915, 17.695], [0.344, 7.28, 14.732], [6.432, 5.237, 16.984], [2.403, 10.115, 13.932], [7.963, 6.903, 13.487], [6.17, 3.042, 14.474], [2.19, 7.774, 14.457], [0.577, 1.402, 13.441], [3.674, 0.271, 15.592], [0.767, 4.5, 15.901], [4.663, 6.85, 13.732], [1.532, 3.103, 14.622]]}, "run_times": ["melt and quench of 2 cells with the learned potential PET-MAD, 64 runs (164 atoms): 3,988 to 5,623 s each on 4 vCPUs (AMD EPYC).", "r²SCAN relaxation, 127 runs (164 atoms): 100 to 1,087 s each on 16 vCPUs (AMD EPYC, Intel Xeon).", "HSE06 single point, 4 runs (164 atoms): 388 to 533 s each on 16 vCPUs (AMD EPYC)."]}